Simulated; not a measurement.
{"formula": "CdIn2S4", "space_group": "Fd-3m", "property": "relaxed structure and ground state", "method": {"name": "BEEF-vdW", "program": "VASP 6.6.1", "in_general": "The crystal is relaxed with density functional theory in VASP, a plane-wave PAW code, using BEEF-vdW, a nonlocal van der Waals functional that was trained on molecules, solids and surfaces, with spin. DFT starts from a learned potential's guess (PET-MAD or PET-OMat) where that lies near the starting structure, and from the starting structure too where the guess goes far. A few collinear magnetic orders are tried wherever a moment survives, and the relaxation keeps the starting symmetry unless such an order lowers it. All this is at 0 K, for perfectly ordered crystals, without zero-point energy, spin–orbit coupling or a Hubbard U. VASP gives the energies, forces and stresses, and our own optimiser moves the atoms and the cell, with the stress corrected for the finite cutoff.", "caveats": ["It is calculated as a normal spinel, with all the Cd on the tetrahedral sites. Real samples can be partly inverted."]}, "structure": {"origin_choice": 2, "cell": {"a": 11.067}, "sites": [["Cd", "8a", 0.125, 0.125, 0.125], ["In", "16d", 0.5, 0.5, 0.5], ["S", "32e", 0.2598, 0.2598, 0.2598]], "relaxed_in": "BEEF-vdW", "starting_structure": "a measured one from the Crystallography Open Database", "before_relaxation": {"space_group": "Fd-3m", "origin_choice": 2, "cell": {"a": 10.797}, "sites": [["Cd", "8a", 0.125, 0.125, 0.125], ["In", "16d", 0.5, 0.5, 0.5], ["S", "32e", 0.261, 0.261, 0.261]]}}, "values": {"volume_Å3_per_atom": 24.2, "density_g_per_cm3": 4.61, "formation_energy_eV_per_atom": -0.618, "band_gap_eV": 1.06, "least_direct_gap_eV": 1.15, "magnetic_order": "none"}, "measured": ["Measured at an unlisted temperature: a = 10.797 Å (Hahn and Klingler, Zeitschrift für anorganische und allgemeine Chemie, 1950; COD 9012323). The relaxed volume is 7.7% larger. In the measured cell, the relaxed fractional coordinates put every atom within 0.03 Å of its measured place."], "notes_on_the_results": {"notes": ["Relaxed CdIn₂S₄: space group Fd-3m, 14 atoms in the primitive cell, 24.20 Å³ per atom, 4.61 g/cm³", "Neighbours: Cd has 4 S at 2.58 Å [CdS₄ tetrahedron]. In has 6 S at 2.66 Å [InS₆ octahedron, angles 85 to 95°]. S has 1 Cd at 2.58 Å and 3 In at 2.66 Å. The shortest In–In distance is 3.91 Å.", "Formation energy: −0.618 eV per atom, from hcp Cd (space group P6_3/mmc), tetragonal In (space group I4/mmm) and orthorhombic S₈ (space group Fddd).", "Magnetism: no moments survive from a start with parallel spins.", "Band gap (BEEF-vdW): 1.06 eV, indirect, from a point near k = (0.6, 0.6, 0) to Γ. The least direct gap is 1.15 eV, at Γ. Here k is in the reciprocal axes of the conventional cell."]}, "run_times": {"this_calculation": ["VASP, BEEF-vdW single point, 2 runs (14 atoms): 63 s (16 k-points, spin-polarised, light settings) and 97 s (4×4×4 k-mesh) on 16 vCPUs (AMD EPYC).", "The learned potential PET-OMat, finite-difference Hessian to precondition DFT's relaxation (14 atoms): 10 s on 4 vCPUs (AMD EPYC).", "VASP, BEEF-vdW relaxation (14 atoms, 16 k-points, 3 steps): 2.7 min on 16 vCPUs (AMD EPYC).", "VASP, BEEF-vdW single point with band energies (14 atoms, 3×3×3 k-mesh, bands at 30 k-points): 2.5 min on 16 vCPUs (Intel Xeon).", "Together these used 2.1 vCPU-hours."]}}